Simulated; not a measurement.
{"formula": "CuMnO2", "space_group": "C2/m", "property": "the elastic constants, and the bulk, shear and Young's moduli, in a hybrid", "method": {"name": "small strains in a hybrid, starting from the crystal as relaxed in r²SCAN0", "program": "dft", "run_in": "r²SCAN0", "as_run": ["The DFT code strained the relaxed crystal in r²SCAN0. Its stresses aren't corrected for its coarse k-mesh, since r²SCAN may not hold this insulator's state."], "by_quantity": ["bulk modulus: r²SCAN0, Hill's mean"], "in_general": "The crystal is strained slightly along each independent direction, in the hybrid that relaxed it and its own magnetic order. Each cell's atoms are relaxed on a coarse k-mesh, and r²SCAN's change of stress on a fine one corrects for that, except in a magnetic or correlated insulator, or where a strain nearly closes r²SCAN's gap. The moduli are Hill's means at 0 K. The DFT code relaxes the crystal and each strained cell's atoms, and gives the stresses. Our own scripts combine them and fit the constants."}, "caution": "Some of these results are doubtful; see the notes after them.", "structure": {"cell": {"a": 5.599, "b": 2.867, "c": 5.856, "beta": 104.21}, "sites": [["Cu", "2a", 0, 0, 0], ["Mn", "2d", 0, 0.5, 0.5], ["O", "4i", 0.0913, 0, 0.322]], "relaxed_in": "r²SCAN0", "starting_structure": "a calculated one from the Materials Project"}, "values": {"bulk_modulus_in_GPa": 138, "shear_modulus_in_GPa": 48, "Young's_modulus_in_GPa": 130}, "notes_on_the_results": {"notes": ["The DFT code strained the relaxed crystal in r²SCAN0. Its stresses aren't corrected for its coarse k-mesh, since r²SCAN may not hold this insulator's state.", "Elastic constants in GPa (atoms relaxed under strains of about 1%, x along a and y in the plane of a and b, averaged over magnetic domains): C₁₁ = 143, C₁₂ = 60.7, C₁₃ = 85.6, C₂₂ = 314, C₂₃ = 111, C₃₃ = 427, C₄₄ = 26.6, C₅₅ = 16.7, C₆₆ = 53.3, C₁₅ = 0.9, C₂₅ = −0.2, C₃₅ = 0.5, C₄₆ = −2.2.", "A polycrystal, by Hill's mean: bulk modulus 138 GPa, shear modulus 48.3 GPa, Young's modulus 130 GPa, Poisson's ratio 0.34. The crystal is so anisotropic that the mean is only a rough guide, since Reuss's and Voigt's bounds put the shear modulus between 35.6 and 61.1 GPa."]}, "run_times": {"this_calculation": ["r²SCAN0 relaxation in a fixed cell for the elastic constants, 13 runs (8 atoms, 96 k-points, spin-polarised): from 31 s to 1.9 min (both of those: 4 steps) on 16 vCPUs, summing to 15 min."]}}